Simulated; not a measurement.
{"formula": "LiV(PO4)F", "space_group": "P-1", "property": "electronic permittivity and Born charges", "method": {"name": "HSE06 perturbation theory, with the ions held, on the structure from r²SCAN+U (U = 1 eV on V), in its magnetic order", "program": "dft", "known_error": "In our tests of HSE06 on 15 magnetic insulators, beside four in which it gave no value or didn't finish, the electronic permittivity was typically 6% from the measured one, and no crystal's mean error was much over 10%, except in two compounds of Eu, whose values were 20 and 51% too high."}, "notes": ["The indices and the reflectance, at normal incidence, hold well below the gap and above the vibrations, and the polarisability is by Clausius and Mossotti's relation. A single permittivity is a mean over directions, and the single index and the reflectance follow from the mean electronic permittivity. The principal indices are listed lowest first, and the birefringence is their spread.", "Tensors have x along a and y in the plane of a and b, and a Born tensor is that of the atom at its site's listed position, with a row for each direction of the field. An element's sites are numbered in the structure's order.", "The structure's stability wasn't tested in HSE06.", "The remaining notes are on the crystal's structure and ground state.", "In our tests on oxides, the gap in r²SCAN with a U missed measured ones by 0.5 eV on average, and was about as often too wide as too narrow.", "r²SCAN+U can choose the wrong magnetic order, or give one to a crystal that really has none."], "caution": "Some of these results are doubtful; see the notes after them.", "values": {"electronic_permittivity": 2.94, "refractive_index": 1.71, "principal_refractive_indices": [1.646, 1.734, 1.761], "birefringence": 0.116, "reflectance_below_the_gap": 0.069, "electronic_polarisability_Å3_per_formula_unit": 8.18, "electronic_permittivity_tensor": [[2.95, -0.01, 0.14], [-0.01, 3.05, 0.1], [0.14, 0.1, 2.82]], "born_charges_e": [{"site": "Li", "mean": 1.14, "tensor": [[1.22, -0.05, 0.02], [-0.05, 1.19, -0.03], [0.03, -0.04, 1.01]]}, {"site": "V1", "mean": 3.64, "tensor": [[4.4, 0.28, -0.06], [0.33, 3.27, 0.16], [0.42, 0.61, 3.27]]}, {"site": "V2", "mean": 3.79, "tensor": [[2.9, -0.3, 0.31], [0.04, 4.71, 0.23], [0.61, -0.05, 3.76]]}, {"site": "P", "mean": 4.03, "tensor": [[4.04, -0.01, 0.76], [-0.31, 4.07, 0.28], [-0.11, -0.02, 3.98]]}, {"site": "O1", "mean": -1.86, "tensor": [[-2.41, 0.31, 0.65], [0.27, -1.57, -0.19], [0.73, -0.21, -1.6]]}, {"site": "O2", "mean": -1.88, "tensor": [[-1.35, 0.62, -0.5], [0.6, -2.45, 0.86], [-0.39, 0.92, -1.83]]}, {"site": "O3", "mean": -1.95, "tensor": [[-1.36, -0.17, -0.37], [-0.06, -2.78, -1.02], [-0.24, -0.89, -1.71]]}, {"site": "O4", "mean": -2.03, "tensor": [[-2.87, -0.67, -1.07], [-0.6, -1.52, -0.45], [-0.92, -0.42, -1.69]]}, {"site": "F", "mean": -1.17, "tensor": [[-0.91, -0.02, 0.38], [-0.03, -0.92, 0.37], [0.38, 0.38, -1.67]]}]}, "structure": {"cell": {"a": 5.157, "b": 5.307, "c": 7.282, "alpha": 106.8, "beta": 108.91, "gamma": 97.96}, "sites": [["Li", "2i", 0.268, 0.6173, 0.1886], ["V", "1a", 0, 0, 0], ["V", "1b", 0, 0, 0.5], ["P", "2i", 0.3217, 0.6403, 0.7648], ["O", "2i", 0.1236, 0.6623, 0.8878], ["O", "2i", 0.2487, 0.7847, 0.6096], ["O", "2i", 0.3101, 0.3405, 0.6581], ["O", "2i", 0.3685, 0.2424, 0.0782], ["F", "2i", 0.1357, 0.9297, 0.2649]], "relaxed_in": "r²SCAN+U (U = 1 eV on V)", "starting_structure": "a calculated one from the Materials Project"}, "ground_state": {"method": "r²SCAN+U", "program": "dft", "energy_above_hull_meV_per_atom": 0, "magnetic_order": "ferromagnetic", "kind_of_order_is_decided_in_this_method": false}, "notes_on_the_results": {"notes": ["Where the gap without exact exchange is narrow or closed, as it is here, HSE06's electronic permittivity can be far off.", "The remaining notes are on the crystal's structure and ground state.", "The magnetic order is undecided, since the lowest states are too close to rank with confidence.", "The gap depends on the order: in r²SCAN+U and on the same k-points, another state, with opposed spins and no net moment, has a gap that is 0.29 eV wider."]}, "run_times": {"this_property": ["HSE06 single point (16 atoms, 36 k-points, spin-polarised): 2.8 min on 16 vCPUs (AMD EPYC).", "HSE06 DFPT permittivity and Born charges with their ground state (16 atoms, 36 k-points, further k-points of its own for the field's response, spin-polarised): 4.1 min on 32 vCPUs (AMD EPYC).", "Together these used 2.9 vCPU-hours."]}}